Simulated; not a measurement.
{"formula": "CeCr2B6", "space_group": "Immm", "property": "electric field gradients and quadrupole couplings", "method": {"name": "r²SCAN", "program": "dft", "known_error": "In our tests on 74 crystals, 83 quadrupole couplings of various elements lay typically 10% from the measured ones, and within 25% four times in five, though small ones can be far off."}, "notes": ["The gradients are for atoms at rest. Vzz is the tensor's principal value of largest size. A coupling is the size of eQVzz/h, for the isotope's tabulated quadrupole moment Q (Stone, IAEA, INDC(NDS)-0833, 2021). A site's number counts its element's sites in the structure's order.", "Spin–orbit coupling is left out, which can move the gradients at and beside Ce. In our tests it moved some heavy elements' by next to nothing, and Bi's in Bi₂Se₃ by over half.", "The remaining notes are on the crystal's structure and ground state.", "r²SCAN leaves the 4f electron of trivalent Ce at the Fermi level, which can make an insulator a metal. A partly filled 4f shell has several states in r²SCAN, and a calculation can end in one that is up to 0.1 eV per atom above the lowest."], "caution": "Some of these results are doubtful; see the notes after them.", "structure": {"cell": {"a": 3.061, "b": 6.516, "c": 8.306}, "sites": [["Ce", "2a", 0, 0, 0], ["Cr", "4j", 0.5, 0, 0.3454], ["B", "4h", 0, 0.1418, 0.5], ["B", "8l", 0, 0.2367, 0.3034]], "relaxed_in": "r²SCAN", "starting_structure": "a calculated one from the Materials Project"}, "values": {"sites": {"Ce": {"Vzz_1e21_V_per_m2": null}, "Cr": {"Vzz_1e21_V_per_m2": 5.45, "asymmetry": 0.49, "isotope": "53Cr", "quadrupole_coupling_size_MHz": 19.8, "highest_NQR_line_MHz": 10.3}, "B1": {"Vzz_1e21_V_per_m2": -0.32, "asymmetry": 0.35, "Vzz_axis": "along c", "isotope": "11B", "quadrupole_coupling_size_MHz": 0.311, "highest_NQR_line_MHz": 0.158}, "B2": {"Vzz_1e21_V_per_m2": 0.63, "asymmetry": 0.97, "isotope": "11B", "quadrupole_coupling_size_MHz": 0.621, "highest_NQR_line_MHz": 0.356}}}, "ground_state": {"method": "r²SCAN", "program": "dft", "energy_above_hull_meV_per_atom": 0, "magnetic_order": "none"}, "notes_on_the_results": {"notes": ["In 10²¹ V/m², Vzz comes out as +12.9 (asymmetry 0.24) at Ce. That isn't given as a value, since the f shell may be partly filled, and this calculation can't be relied on for which of its orbitals are filled.", "By Löwdin's projections, B1's p orbital along the axis of Vzz holds 0.86 electrons, and the two across it 0.85 each on average; B2's p orbital along the axis of Vzz holds 0.79 electrons, and the two across it 0.86 each on average. These counts move charge from anions to cations, so they compare only between sites with like neighbours, and to about 0.03 electron. In our tests an imbalance of under 0.2 electron followed the gradient poorly.", "At Cr, a coarser mesh of k-points may change the gradient by up to a quarter, or by 0.04 × 10²¹ V/m² where it is small.", "Where the asymmetry is near 1, Vzz's sign and axis say little."]}, "run_times": {"this_property": ["r²SCAN single point with electric field gradients, 2 runs (9 atoms): 20 s (2,304 k-points) and 32 s (5,120 k-points) on 16 vCPUs (AMD EPYC).", "r²SCAN single point (9 atoms, 1,152 k-points): 36 s on 4 vCPUs (AMD EPYC).", "Together these used 16 vCPU-minutes."]}}